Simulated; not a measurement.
{"formula": "Cu2ZnSiTe4", "space_group": "I-42m", "property": "pair of antisites", "of": {"defect": "Cu and Zn on each other's sites", "charge": 0}, "method": {"name": "r²SCAN+rVV10 supercell, relaxed in a fixed cell", "program": "dft", "known_error": "It wasn't checked against measurement; in seven tests a larger cell changed it by up to 0.34 eV, and may change it by more where the two atoms aren't neighbours or leave their sites."}, "notes": ["Two nearby atoms of unlike elements, from among Cu, Si, Te and Zn, were exchanged in a supercell of 64 atoms that repeats every 11.9 Å, and all atoms were relaxed in the fixed cell.", "Only the neutral defect was calculated, though in a crystal with a gap a charged one may cost less.", "The values leave out spin–orbit coupling.", "The remaining notes are on the crystal's structure and ground state.", "r²SCAN+rVV10 puts Cu's and Ag's filled d levels too high, so such a compound's gap is typically 0.6 to 1.1 eV too narrow, and can close.", "With spin–orbit coupling a gap in r²SCAN+rVV10 is usually too narrow, so it needn't be nearer the real one than the gap without."], "structure": {"cell": {"a": 5.947, "c": 11.842}, "sites": [["Cu", "4d", 0, 0.5, 0.25], ["Zn", "2a", 0, 0, 0], ["Si", "2b", 0, 0, 0.5], ["Te", "8i", 0.2422, 0.2422, 0.3703]], "relaxed_in": "r²SCAN+rVV10", "starting_structure": "a calculated one from the Materials Project"}, "values": {"energy_to_exchange_two_nearby_atoms_eV": 0.16}, "ground_state": {"method": "r²SCAN+rVV10", "program": "dft", "energy_above_hull_meV_per_atom": 11, "magnetic_order": "none"}, "notes_on_the_results": {"notes": ["The cheapest pair that stays exchanged is Cu–Zn (4.20 Å), whose exchange takes 0.16 eV.", "The mean distance to the atoms that were nearest to each site goes from 2.54 to 2.62 Å with Zn on Cu's site (4 Te) and from 2.66 to 2.58 Å with Cu on Zn's site (4 Te).", "The crystal's gap in r²SCAN+rVV10 is 0.50 eV, and the swap leaves no level deep in it, and no free electrons or holes.", "A learned potential (PET-OMat) gave DFT its first guesses, and found no other low minimum by pushing the atoms around this pair, leaving aside any in which it goes back. Also relaxed: Si–Zn (4.21 Å), 0.90 eV higher; Te–Zn (2.66 Å), 3.76 eV higher; Cu–Te (4.96 Å), 4.08 eV higher; Cu–Te (4.86 Å) from a pushed guess, 4.18 eV higher; Te–Zn (4.92 Å) from a pushed guess, 4.60 eV higher; Te–Zn (4.92 Å) from its first guess, 4.69 eV higher; Te–Zn (4.83 Å), 4.83 eV higher. Cu–Te (2.54 Å) doesn't count, since on relaxing one of the two atoms goes back to its own site. Further pairs were relaxed only with that potential, which puts Cu–Si (4.20 Å) and Si–Te (2.55 Å) higher, though it can misrank them."]}, "run_times": {"this_property": ["The learned potential PET-OMat, relaxations of a supercell with an antisite pair, 2 runs (64 atoms): 30 s (6 defect positions) and 71 s (4 defect positions) on 16 vCPUs (AMD EPYC).", "r²SCAN+rVV10 relaxation in a fixed cell, 12 runs (64 atoms, 9 k-points): from 55 s (5 steps) to 11 min (40 steps) on 16 vCPUs (AMD EPYC), summing to 42 min.", "r²SCAN+rVV10 single point, 23 runs (64 atoms): from 74 s (9 k-points, spin-polarised) to 7.0 min (32 k-points) on 16 vCPUs (AMD EPYC), summing to 48 min.", "r²SCAN+rVV10 single point (8 atoms, 72 k-points): 19 s on 4 vCPUs (AMD EPYC 7R43).", "Together these used 25 vCPU-hours.", "Its runs, timed or not, include those on the perfect crystal."]}}